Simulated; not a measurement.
{"formula": "CaMnO2", "space_group": "Fd-3m", "property": "orbital make-up of the electronic states", "method": {"name": "r²SCAN+U (U = 1.7 eV on Mn), with Löwdin's projections of the states", "program": "our DFT code", "known_error": "In our tests on eleven compounds of Cr to Ni, VASP's U, which acts on other orbitals than our DFT code's, gave the d states 1 to 9 points more of the valence edge, in one made the lowest empty state another band's, and moved the d states' centre up by up to 0.4 eV and the anion's p down by up to 0.6 in the five where those were compared, while another choice of orbitals often changes a share by 10 to 60% of itself."}, "notes": ["Our DFT code projects the states on free atoms' orbitals, made orthogonal by Löwdin's method, and our own script averages over energy, so counts and shares are approximate.", "A shell's centre is the mean energy of the middle 80% of its filled states, over all its element's atoms, and its marks are the means around their 10% and 90% points. Its count includes its share of the bonds, so a formally empty shell has one too.", "What a shell has below the lowest energy that is counted, as in the 2s bands of N, O and F, is left out, so its count can be short.", "Energies are from the valence-band top, and states are counted down to −12 eV. A shell may have gaps between its marks, so its centre is a mean and needn't be a level. Weight in a distant band can pull a mark far out, and the centre too.", "The U lowers the filled states of the shell that it acts on and raises the empty ones, so these figures depend on its size.", "The shares of the highest filled and the lowest empty state are means over any states that are degenerate with them. Those within 0.3 eV can differ, since a flatter band nearby can outweigh that state.", "The empty d shell of Ca is projected on for the shares, and not for the counts.", "The d shell of Ca is wide enough to take in part of the neighbours' states, so its weight in the filled states can be too high.", "The remaining notes are on the crystal's structure and ground state.", "In our tests on oxides of divalent Mn or Ni, the gap in r²SCAN with a U was mostly too narrow, by up to 1.8 eV.", "r²SCAN+U can choose the wrong magnetic order, or give one to a crystal that really has none."], "caution": "Some of these results are doubtful; see the notes after them.", "values": {"filled_shells": {"Mn 3d": {"electrons_per_atom": 5.2, "centre_eV": -2.59, "lower_mark_eV": -4.4, "upper_mark_eV": -0.3}, "O 2p": {"electrons_per_atom": 5.3, "centre_eV": -3.01, "lower_mark_eV": -4.5, "upper_mark_eV": -1.0}}, "shares_within_0.3_eV_of_the_valence_band_top_percent": {"O 2p": 50, "Mn 3d": 45, "Ca 3d": 2, "the rest": 3}, "shares_within_0.3_eV_of_the_conduction_band_bottom_percent": {"Ca 3d": 25, "Mn 3d": 14, "O 2p": 4, "the rest": 57}, "shares_of_the_highest_filled_state_percent": {"O 2p": 55, "Mn 3d": 42, "Ca 3d": 1, "the rest": 2}, "shares_of_the_lowest_empty_state_percent": {"Ca 3d": 7, "O 2p": 1, "the rest": 93}}, "structure": {"origin_choice": 2, "cell": {"a": 9.235}, "sites": [["Ca", "16c", 0, 0, 0], ["Mn", "16d", 0.5, 0.5, 0.5], ["O", "32e", 0.2543, 0.2543, 0.2543]], "relaxed_in": "r²SCAN+U (U = 1.7 eV on Mn)", "starting_structure": "a calculated one from the Materials Project"}, "ground_state": {"method": "r²SCAN+U", "program": "our DFT code", "energy_above_hull_meV_per_atom": 24, "magnetic_order": "antiferromagnetic"}, "notes_on_the_results": {"notes": ["The rest of the states lies in shells that aren't named, such as most elements' outer s, or in no orbital, as between the atoms. At the conduction-band bottom it is so large that the named shells are a poor description. Most metals' empty p shells aren't projected on, so their neighbours' counts and shares take in part of that weight."]}, "run_times": {"this_property": ["Our DFT code, r²SCAN+U single point with density of states, 2 runs (32 atoms, 48 k-points, 486-point k-mesh for the density of states, spin-polarised): 71 to 84 s each on 16 vCPUs (AMD EPYC).", "Of these, the runs added for the analysis of the shells (methods run: r²SCAN+U) used 22 vCPU-minutes.", "Of these, the runs added for the analysis of the band edges (methods run: r²SCAN+U) used 19 vCPU-minutes.", "A calculation may also rest on runs that weren't added for it."]}}